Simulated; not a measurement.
{"formula": "Zr4Ge3Si", "space_group": "Pm", "property": "relaxed structure and formation energy", "method": {"name": "r²SCAN", "program": "dft", "known_error": "On alloys and other crystals with few anions or none in our tests, it missed measured formation enthalpies by 0.05 eV per atom and volumes by 1.5% on average. Its competing phases and elements may have used one too. Put on one zero, their energies agreed within 0.13 meV per atom in nine of ten, but about one magnetic run in fifty ended in another state."}, "notes": ["A learned potential took the relaxation's first steps, and DFT finished it. No distortion of lower symmetry was looked for, except any that an order of spins or orbitals brings, so the crystal may be unstable against one.", "The hull is built from a list of measured and predicted phases of these elements, in the same method. Most of those were relaxed by a learned potential and then loosely by DFT, which in a few left the potential's cell as it was.", "In our tests the cohesive energies of 22 transition metals missed by 0.4 eV per atom on average, and a compound carries its elements' errors in proportion.", "The states at the Fermi level are averaged over about 0.1 eV.", "A label such as Zr1 counts that element's sites, in the structure's order.", "The formation energy is relative to ω-Zr (lower in r²SCAN than its usual form), diamond Ge and diamond Si.", "Our list of phases has no other structure of this formula, so none was compared."], "structure": {"cell": {"a": 5.386, "b": 3.877, "c": 7.089, "beta": 90.18}, "sites": [["Zr", "1a", 0, 0, 0], ["Zr", "1a", 0.2386, 0, 0.5112], ["Zr", "1b", 0.4924, 0.5, 0.8562], ["Zr", "1b", 0.7383, 0.5, 0.3608], ["Ge", "1a", 0.5216, 0, 0.1338], ["Ge", "1a", 0.7253, 0, 0.6378], ["Ge", "1b", 0.2157, 0.5, 0.2307], ["Si", "1b", 0.0124, 0.5, 0.7276]], "relaxed_in": "r²SCAN", "before_relaxation": {"source": "a calculated one from the Open Quantum Materials Database", "space_group": "Pm", "cell": {"a": 5.4, "b": 3.902, "c": 7.099, "beta": 90.18}, "sites": [["Zr", "1a", 0, 0, 0], ["Zr", "1a", 0.2349, 0, 0.5112], ["Zr", "1b", 0.4924, 0.5, 0.8581], ["Zr", "1b", 0.7349, 0.5, 0.3631], ["Ge", "1a", 0.5217, 0, 0.1359], ["Ge", "1a", 0.7212, 0, 0.6397], ["Ge", "1b", 0.2122, 0.5, 0.2306], ["Si", "1b", 0.0127, 0.5, 0.7278]]}}, "values": {"formation_energy_eV_per_atom": -0.897, "energy_above_hull_meV_per_atom": 5, "cohesive_energy_eV_per_atom": 5.78, "band_gap_eV": 0.0, "states_at_fermi_level_per_eV_per_atom": 0.18, "unenhanced_sommerfeld_coefficient_mJ_per_K2_per_mol_of_atoms": 0.43, "density_g_per_cm3": 6.85, "volume_Å3_per_atom": 18.5, "magnetic_order": "none", "dimensions_of_bonding": 3, "is_polar": true, "nearest_neighbours_Å": {"Ge–Si": 2.56, "Ge–Ge": 2.64, "Zr–Ge": 2.73, "Zr–Si": 2.74}, "neighbours": {"Zr1 and Zr2": "2 Si at 2.74 to 2.76 Å, 5 Ge at 2.75 to 3.08 Å and 7 Zr at 3.40 to 3.70 Å", "Zr3": "2 Si at 2.74 and 2.95 Å, 5 Ge (2 at 2.77, 2 at 2.78 and 1 at 3.05 Å) and 6 Zr (2 at 3.40, 2 at 3.44 and 2 at 3.50 Å)", "Zr4": "6 Ge at 2.73 to 2.96 Å, 1 Si at 2.99 Å and 6 Zr (2 at 3.48, 2 at 3.49 and 2 at 3.51 Å)", "Ge1 and Ge3": "2 Ge at 2.64 Å and 7 Zr at 2.73 to 3.08 Å", "Ge2": "2 Si at 2.56 Å and 7 Zr at 2.76 to 2.96 Å", "Si": "2 Ge at 2.56 Å and 7 Zr at 2.74 to 2.99 Å"}, "shortest_distances_of_other_pairs_Å": {"Si–Si": 3.88}, "lowest_mixture_of_other_formulas": [{"formula": "ZrGe", "space_group": "Pnma", "share_of_atoms": 0.5, "formation_energy_eV_per_atom": -0.875, "structure_is_from": "the Materials Project"}, {"formula": "Zr2GeSi", "space_group": "P2_1/m", "share_of_atoms": 0.5, "formation_energy_eV_per_atom": -0.929, "structure_is_from": "OQMD"}], "energy_above_that_mixture_meV_per_atom": 5}, "notes_on_the_results": {"notes": ["The relaxed crystal is itself among the listed phases, one from OQMD.", "No lower state came from starting with parallel spins.", "It has no gap, as the valence and conduction bands overlap, by at least 0.57 eV."]}, "run_times": {"relaxation_and_ground_state": ["The learned potential PET-MAD, first guess at the structure, which DFT may not use (8 atoms): 10 s on 4 vCPUs (Intel Xeon).", "r²SCAN single point, 4 runs (8 atoms): from 13 s (210 k-points, light settings) to 31 s (210 k-points, spin-polarised, light settings) on 4 vCPUs (AMD EPYC), summing to 95 s.", "r²SCAN single point (8 atoms, 630 k-points): 15 s on 16 vCPUs (AMD EPYC).", "r²SCAN relaxation, 2 runs (8 atoms): 15 s (240 k-points, 6 steps) and 23 s (630 k-points, 4 steps) on 16 vCPUs (AMD EPYC).", "r²SCAN single point with band energies, 2 runs (8 atoms, 280 k-points): 19 s (bands at 396 k-points) and 45 s (bands at 1,434 k-points) on 16 vCPUs (AMD EPYC).", "r²SCAN single point with band energies, 2 runs (8 atoms, 280 k-points, bands at 30 k-points): 22 to 25 s each on 4 vCPUs (AMD EPYC).", "Together these used 41 vCPU-minutes."]}}